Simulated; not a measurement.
{"formula": "La6Ru2Pd", "space_group": "C2/m", "property": "optical response and colour of a metal", "method": {"name": "r²SCAN", "program": "dft", "known_error": "In our tests on 21 metals, its reflectance near 633 nm missed the measured one by 4 percentage points in the median, but by 19 to 28 in copper, TiN and AuAl₂, and in an earlier test by 38 in VN."}, "notes": ["The spectrum is that of independent particles, without local fields or spin–orbit coupling. The free electrons' damping isn't calculated, but taken as 0.1 eV. The transitions between bands are smeared by 0.1 eV, and their lifetimes, which would smooth peaks and dips, are left out.", "A reflectance is a flat surface's at normal incidence, and the colour is that of its mirror reflection in daylight. They and ε are means over polarisations. The film is free-standing and has that mean ε, and the sunlight is AM1.5G. The sphere is far smaller than the wavelength, and a value for a range is a mean over photon energy. The dip is the lowest clear local minimum from 390 to 750 nm, and its place is only rough.", "r²SCAN misplaces the f levels of La, so the transitions from or to them are unreliable.", "The lowest plasmon is taken as the first energy at which ε₁ rises through zero with an ε₂ under 2, or under 5 if that zero is sharp. The strongest peak of energy loss can lie far higher. Over 8 eV ε₁ often grazes zero, so the plasmon can be many eV wide, and another zero could have counted. Its energy hasn't been tested against measurement."], "values": {"unscreened_plasma_energy_of_free_electrons_eV": 3.37, "least_unscreened_plasma_energy_over_polarisations_eV": 2.8, "polarisation_of_plasmon_and_onset": "in the direction in which the crystal conducts best", "lowest_plasmon_eV": 10.52, "interband_onset_eV": null, "reflectance_percent": {"450 nm": 51, "550 nm": 52, "633 nm": 50, "650 nm": 49}, "permittivity_at_633_nm": {"ε1": 4.5, "ε2": 19}, "dip_in_reflectance": {"wavelength_nm": 690, "reflectance_percent": 48}, "interband_ε2": {"0.5 eV": 48, "0.75 eV": 30, "1 eV": 25, "1.25 eV": 22, "1.5 eV": 18, "2 eV": 19, "3 eV": 14, "5 eV": 5.8}, "colour_CIELAB": {"L*": 77, "a*": -2, "b*": 1, "C*": 2}, "sunlight_absorbed_by_an_opaque_piece_percent": 45, "daylight_through_a_10_nm_film_percent": 23, "width_of_hyperbolic_range_eV": 0.0, "absorption_of_a_small_sphere_in_water_um2_per_um3": {"400 to 700 nm": 15, "700 to 1350 nm": 6.6}, "mean_interband_ε2_from_800_to_2500_nm": 27}, "structure": {"cell": {"a": 12.039, "b": 4.336, "c": 11.413, "beta": 107.8}, "sites": [["La", "4i", 0.0082, 0, 0.2603], ["La", "4i", 0.325, 0, 0.9033], ["La", "4i", 0.3324, 0, 0.4166], ["Ru", "4i", 0.3281, 0, 0.6757], ["Pd", "2a", 0, 0, 0]], "relaxed_in": "r²SCAN", "starting_structure": "a calculated one from the Alexandria database"}, "ground_state": {"method": "r²SCAN", "program": "dft", "energy_above_hull_meV_per_atom": 47, "magnetic_order": "none", "kind_of_order_is_decided_in_this_method": false}, "notes_on_the_results": {"notes": ["The free electrons' plasma energy is 3.37 eV (3.8 along b, 3.5 at 42° from c and 2.8 at 24° from a). The plasmon is given for light polarised in the direction in which the crystal conducts best. That polarisation's ε₁ first rises through zero at 1.79 eV, but with an ε₂ of 16 that is too damped to count as a plasmon. The lowest zero that is sharp, or has little loss, is the plasmon at 10.52 eV.", "For light polarised in the direction in which the crystal conducts best, the ε₂ of the transitions between bands is already over 1 at 0.3 eV, the lowest energy that is looked at, so no onset is given. A clear window, in which it stays under 1 just above the plasmon, is looked for only where the plasmon lies under 5 eV.", "The absorption of a small sphere of it in water has no strong, clear peak between 0.5 and 5 eV, but rises to 91 μm² per μm³ by 5 eV. The sphere's plasmon needs ε₁ near −3.5 and a small ε₂.", "From 1.06 eV to 1.78 eV, ε₁ is negative for one polarisation and positive for another, and that is the widest of several such stretches. But to count as hyperbolic it has to be larger in size than ε₂ in both, and no such range is 0.05 eV wide. Within that stretch it comes nearest at 1.33 eV, where ε is −6.1 + 22i along b and 4.7 + 17i at 21° from a."]}, "run_times": {"this_property": ["r²SCAN single point with independent-particle optics (9 atoms, 200 k-points, 100-point k-mesh for the optics, 224 bands, k·p interpolation between the k-points): 4.7 min on 4 vCPUs (AMD EPYC)."]}}